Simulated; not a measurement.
{"formula": "MnZn2Ga", "space_group": "I4/mmm", "property": "electric field gradients and quadrupole couplings", "method": {"name": "r²SCAN", "program": "dft", "known_error": "In our tests on 74 crystals, none a known magnet or with a U, 83 quadrupole couplings lay typically 10% from the measured ones, but small ones can be far off, and in four salts with nearly degenerate d orbitals Fe's Mössbauer splittings were mostly 1.6 to 3 times too large."}, "notes": ["The gradients are for atoms at rest. Vzz is the tensor's principal value of largest size. A coupling is the size of eQVzz/h, for the isotope's tabulated quadrupole moment Q (Stone, IAEA, INDC(NDS)-0833, 2021).", "The gradients are those of the magnetic state, whose order, uneven filling of the orbitals or slight distortion can give a site a gradient or an asymmetry that the structure's symmetry forbids. Where it makes a site's atoms differ, the largest is given. An NQR line leaves out the hyperfine field of that order, which would split it.", "The remaining notes are on the crystal's structure and ground state.", "r²SCAN can give a metal moments that are too large, or that the real one lacks, and can choose the wrong order."], "caution": "Some of these results are doubtful; see the notes after them.", "structure": {"cell": {"a": 3.736, "c": 8.211}, "sites": [["Mn", "2a", 0, 0, 0], ["Zn", "4d", 0, 0.5, 0.25], ["Ga", "2b", 0, 0, 0.5]], "relaxed_in": "r²SCAN", "starting_structure": "a calculated one from the Alexandria database"}, "values": {"sites": {"Mn": {"Vzz_1e21_V_per_m2": -0.35, "asymmetry": 0.0, "isotope": "55Mn", "quadrupole_coupling_size_MHz": 2.82, "highest_NQR_line_MHz": 0.847}, "Zn": {"Vzz_1e21_V_per_m2": -0.75, "asymmetry": 0.0, "isotope": "67Zn", "quadrupole_coupling_size_MHz": 2.21, "highest_NQR_line_MHz": 0.663}, "Ga": {"Vzz_1e21_V_per_m2": 8.28, "asymmetry": 0.0, "Vzz_axis": "along c", "isotope": "69Ga", "quadrupole_coupling_size_MHz": 34.2, "highest_NQR_line_MHz": 17.1}}}, "ground_state": {"method": "r²SCAN", "program": "dft", "energy_above_hull_meV_per_atom": 42, "magnetic_order": "antiferromagnetic"}, "notes_on_the_results": {"notes": ["By Löwdin's projections, Ga's p orbital along the axis of Vzz holds 1.03 electrons, and the two across it 1.06 each on average. These counts move charge from anions to cations, so they compare only between sites with like neighbours, and to about 0.03 electron. In our tests an imbalance of under 0.2 electron followed the gradient poorly.", "At Mn and Zn, a coarser mesh of k-points may change the gradient by up to a quarter, or by 0.04 × 10²¹ V/m² where it is small.", "The remaining notes are on the crystal's structure and ground state.", "The crystal lies 42 meV per atom above another structure of this formula, one from Alexandria in space group P4/mmm."]}, "run_times": {"this_property": ["r²SCAN single point with electric field gradients, 2 runs (8 atoms, spin-polarised): 26 s (1,620 k-points) and 32 s (3,388 k-points) on 16 vCPUs (Intel Xeon).", "r²SCAN single point (8 atoms, 768 k-points, spin-polarised): 50 s on 4 vCPUs (Intel Xeon).", "Together these used 19 vCPU-minutes."]}}